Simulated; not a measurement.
{"formula": "KAuI2Br", "space_group": "I4/mmm", "property": "electric field gradients and quadrupole couplings", "method": {"name": "r²SCAN+rVV10", "program": "dft", "known_error": "These runs use's own PAW data, which differ from the ground state's."}, "notes": ["The gradients are for atoms at rest. Vzz is the tensor's principal value of largest size. A coupling is the size of eQVzz/h, for the isotope's tabulated quadrupole moment Q (Stone, IAEA, INDC(NDS)-0833, 2021). A site's number counts its element's sites in the structure's order.", "Spin–orbit coupling is left out, which can move the gradients at and beside Au and I. In our tests it moved some heavy elements' by next to nothing, and Bi's in Bi₂Se₃ by over half."], "caution": "The crystal's structure or ground state is in some doubt; see the notes after the results.", "values": {"sites": {"K": {"Vzz_1e21_V_per_m2": -0.113, "asymmetry": 0.0, "isotope": "39K", "quadrupole_coupling_size_MHz": 0.165, "highest_NQR_line_MHz": 0.082}, "Au1": {"Vzz_1e21_V_per_m2": 9.04, "asymmetry": 0.0, "Vzz_axis": "along c", "isotope": "197Au", "quadrupole_coupling_size_MHz": 120, "highest_NQR_line_MHz": 59.8}, "Au2": {"Vzz_1e21_V_per_m2": -29.9, "asymmetry": 0.0, "Vzz_axis": "along c (towards a neighbouring Br)", "isotope": "197Au", "quadrupole_coupling_size_MHz": 396, "highest_NQR_line_MHz": 198}, "I": {"Vzz_1e21_V_per_m2": 80.3, "asymmetry": 0.04, "isotope": "127I", "quadrupole_coupling_size_MHz": 1335, "highest_NQR_line_MHz": 400}, "Br": {"Vzz_1e21_V_per_m2": 43.2, "asymmetry": 0.0, "isotope": "79Br", "quadrupole_coupling_size_MHz": 322, "highest_NQR_line_MHz": 161}}}, "structure": {"cell": {"a": 8.099, "c": 11.181}, "sites": [["K", "4d", 0, 0.5, 0.25], ["Au", "2a", 0, 0, 0], ["Au", "2b", 0, 0, 0.5], ["I", "8h", 0.2341, 0.2341, 0], ["Br", "4e", 0, 0, 0.2807]], "relaxed_in": "r²SCAN+rVV10", "starting_structure": "a calculated one from the Open Quantum Materials Database"}, "ground_state": {"method": "r²SCAN+rVV10", "program": "dft", "energy_above_hull_meV_per_atom": 54, "magnetic_order": "none"}, "notes_on_the_results": {"notes": ["By Löwdin's projections in the DFT code, Au1's d orbitals hold 9.57 electrons, and dxy + dx²−y² − (dxz + dyz)/2 − dz² is −0.31, with z along the axis of Vzz; Au2's d orbitals hold 9.62 electrons, and dxy + dx²−y² − (dxz + dyz)/2 − dz² is +0.19, with z along the axis of Vzz. These counts move charge from anions to cations, so they compare only between sites with like neighbours, and to about 0.03 electron. A positive imbalance makes Vzz more positive, but uneven p orbitals, which aren't counted, often outweigh it.", "The gradient at Au1 and Au2 is less sure than the known error says. Those of linear gold(I) were 11 to 38% too small, and those of square-planar gold(III) up to 1.9 mm/s off, most of all where the measured one is near zero.", "The remaining notes are on the crystal's structure and ground state.", "In r²SCAN+rVV10, a gap as narrow as this crystal's is often half the real one, or less."]}, "run_times": {"this_property": ["r²SCAN+rVV10 single point with electric field gradients (10 atoms, 5×5×5 k-mesh): 19 s on 4 vCPUs (Intel Xeon).", "r²SCAN+rVV10 single point (10 atoms, 5×5×5 k-mesh): 60 s on 4 vCPUs (Intel Xeon).", "Together these used 5.3 vCPU-minutes."]}}